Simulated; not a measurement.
{"formula": "SrLa4Si3O13", "space_group": "P6_3", "property": "infrared spectrum", "method": {"name": "r²SCAN, from the harmonic vibrations at Γ and the Born charges", "program": "dft", "known_error": "In our tests of r²SCAN on 200 measured infrared and Raman lines of 41 crystals, half of the frequencies were within 1.6% and nine in ten within 7%, soft ones worst, but no intensity was compared with a measurement."}, "notes": ["By symmetry, the optical modes are 21E2, seen in Raman spectra alone; 20A + 20E1, seen in both Raman and infrared spectra; and 21B, seen in neither.", "Only a few kinds of bond are examined in naming a mode's motion, so it may also stretch others.", "The lines are at their harmonic, transverse frequencies. Stability away from Γ wasn't calculated. Intensities are areas, averaged over directions and for a mole of the formula as it's written. A relative one has the largest as 100, and is null where symmetry forbids the line. Brackets give the direction of the field that is absorbed. Only the main shares of the kinetic energy are given.", "The remaining notes are on the crystal's structure and ground state.", "The gap in r²SCAN is typically 20 to 30% too narrow, by our tests."], "structure": {"cell": {"a": 9.707, "c": 7.247}, "sites": [["Sr", "2b", "1/3", "2/3", -0.0014], ["La", "2b", "1/3", "2/3", 0.4984], ["La", "6c", 0.0127, 0.2449, 0.7509], ["Si", "6c", 0.03, 0.4003, 0.2489], ["O", "2a", 0, 0, 0.2582], ["O", "6c", 0.0886, 0.3383, 0.0719], ["O", "6c", 0.0898, 0.3449, 0.4314], ["O", "6c", 0.1228, 0.5939, 0.2538], ["O", "6c", 0.1618, 0.6784, 0.7435]], "relaxed_in": "r²SCAN", "starting_structure": "a calculated one from the Materials Project"}, "values": {"infrared_active_lines": 40, "strongest_line_cm-1": 917, "its_intensity_km_per_mol": 4699, "total_intensity_km_per_mol": 16636, "highest_polar_longitudinal_frequency_cm-1": 995, "lines": [{"frequency_cm-1": 60, "symmetry": "E1 (⊥ c)", "relative_intensity": 0, "raman_active": true, "kinetic_energy": "La 40%, O 32%, Sr 24%"}, {"frequency_cm-1": 75, "symmetry": "E2", "relative_intensity": null, "raman_active": true, "kinetic_energy": "La 80%"}, {"frequency_cm-1": 81, "symmetry": "E1 (⊥ c)", "relative_intensity": 3, "raman_active": true, "kinetic_energy": "La 61%, O 25%"}, {"frequency_cm-1": 86, "symmetry": "B", "relative_intensity": null, "raman_active": false, "kinetic_energy": "O 48%, La 32%, Sr 20%"}, {"frequency_cm-1": 94, "symmetry": "E2", "relative_intensity": null, "raman_active": true, "kinetic_energy": "La 50%, Sr 38%"}, {"frequency_cm-1": 95, "symmetry": "E1 (⊥ c)", "relative_intensity": 0, "raman_active": true, "kinetic_energy": "La 76%"}, {"frequency_cm-1": 100, "symmetry": "A (∥ c)", "relative_intensity": 3, "raman_active": true, "kinetic_energy": "O 87%"}, {"frequency_cm-1": 101, "symmetry": "E2", "relative_intensity": null, "raman_active": true, "kinetic_energy": "La 70%, Sr 17%"}, {"frequency_cm-1": 109, "symmetry": "A (∥ c)", "relative_intensity": 0, "raman_active": true, "kinetic_energy": "La 90%"}, {"frequency_cm-1": 116, "symmetry": "A (∥ c)", "relative_intensity": 2, "raman_active": true, "kinetic_energy": "La 75%"}, {"frequency_cm-1": 119, "symmetry": "E2", "relative_intensity": null, "raman_active": true, "kinetic_energy": "La 70%"}, {"frequency_cm-1": 119, "symmetry": "B", "relative_intensity": null, "raman_active": false, "kinetic_energy": "La 93%"}, {"frequency_cm-1": 129, "symmetry": "B", "relative_intensity": null, "raman_active": false, "kinetic_energy": "La 74%, O 19%"}, {"frequency_cm-1": 147, "symmetry": "B", "relative_intensity": null, "raman_active": false, "kinetic_energy": "O 54%, La 34%"}, {"frequency_cm-1": 150, "symmetry": "E1 (⊥ c)", "relative_intensity": 0, "raman_active": true, "kinetic_energy": "La 77%, Sr 15%"}, {"frequency_cm-1": 153, "symmetry": "E2", "relative_intensity": null, "raman_active": true, "kinetic_energy": "La 38%, O 38%, Sr 15%"}, {"frequency_cm-1": 154, "symmetry": "A (∥ c)", "relative_intensity": 0, "raman_active": true, "kinetic_energy": "La 52%, O 34%"}, {"frequency_cm-1": 159, "symmetry": "E1 (⊥ c)", "relative_intensity": 2, "raman_active": true, "kinetic_energy": "O 66%, La 22%", "motion": "turns SiO₄ groups"}, {"frequency_cm-1": 167, "symmetry": "B", "relative_intensity": null, "raman_active": false, "kinetic_energy": "La 90%"}, {"frequency_cm-1": 173, "symmetry": "E1 (⊥ c)", "relative_intensity": 51, "raman_active": true, "kinetic_energy": "O 53%, La 31%", "motion": "shifts SiO₄ groups"}, {"frequency_cm-1": 175, "symmetry": "A (∥ c)", "relative_intensity": 0, "raman_active": true, "kinetic_energy": "O 87%"}, {"frequency_cm-1": 180, "symmetry": "B", "relative_intensity": null, "raman_active": false, "kinetic_energy": "O 72%, Si 19%", "motion": "shifts SiO₄ groups"}, {"frequency_cm-1": 185, "symmetry": "E2", "relative_intensity": null, "raman_active": true, "kinetic_energy": "O 44%, La 32%"}, {"frequency_cm-1": 187, "symmetry": "A (∥ c)", "relative_intensity": 0, "raman_active": true, "kinetic_energy": "La 43%, Sr 31%, O 22%"}, {"frequency_cm-1": 193, "symmetry": "E2", "relative_intensity": null, "raman_active": true, "kinetic_energy": "O 72%, La 22%", "motion": "turns SiO₄ groups"}, {"frequency_cm-1": 208, "symmetry": "E2", "relative_intensity": null, "raman_active": true, "kinetic_energy": "O 83%", "motion": "turns SiO₄ groups"}, {"frequency_cm-1": 210, "symmetry": "E1 (⊥ c)", "relative_intensity": 0, "raman_active": true, "kinetic_energy": "O 66%, Si 19%", "motion": "shifts SiO₄ groups"}, {"frequency_cm-1": 214, "symmetry": "B", "relative_intensity": null, "raman_active": false, "kinetic_energy": "O 86%", "motion": "turns SiO₄ groups"}, {"frequency_cm-1": 214, "symmetry": "A (∥ c)", "relative_intensity": 7, "raman_active": true, "kinetic_energy": "O 71%, Si 20%", "motion": "shifts SiO₄ groups"}, {"frequency_cm-1": 220, "symmetry": "A (∥ c)", "relative_intensity": 24, "raman_active": true, "kinetic_energy": "O 58%, Si 17%", "motion": "shifts SiO₄ groups"}, {"frequency_cm-1": 221, "symmetry": "B", "relative_intensity": null, "raman_active": false, "kinetic_energy": "Sr 50%, La 29%"}, {"frequency_cm-1": 226, "symmetry": "E2", "relative_intensity": null, "raman_active": true, "kinetic_energy": "O 76%"}, {"frequency_cm-1": 228, "symmetry": "E1 (⊥ c)", "relative_intensity": 6, "raman_active": true, "kinetic_energy": "O 71%, Si 18%", "motion": "shifts SiO₄ groups"}, {"frequency_cm-1": 232, "symmetry": "B", "relative_intensity": null, "raman_active": false, "kinetic_energy": "O 65%, Si 21%", "motion": "shifts SiO₄ groups"}, {"frequency_cm-1": 239, "symmetry": "E1 (⊥ c)", "relative_intensity": 14, "raman_active": true, "kinetic_energy": "O 80%", "motion": "turns SiO₄ groups"}, {"frequency_cm-1": 240, "symmetry": "A (∥ c)", "relative_intensity": 0, "raman_active": true, "kinetic_energy": "O 52%, La 19%, Sr 17%", "motion": "stretches La–O"}, {"frequency_cm-1": 244, "symmetry": "E2", "relative_intensity": null, "raman_active": true, "kinetic_energy": "O 66%, Si 25%", "motion": "shifts SiO₄ groups"}, {"frequency_cm-1": 248, "symmetry": "A (∥ c)", "relative_intensity": 0, "raman_active": true, "kinetic_energy": "O 66%, La 22%"}, {"frequency_cm-1": 256, "symmetry": "B", "relative_intensity": null, "raman_active": false, "kinetic_energy": "O 73%, Si 19%"}, {"frequency_cm-1": 259, "symmetry": "E2", "relative_intensity": null, "raman_active": true, "kinetic_energy": "O 92%", "motion": "turns SiO₄ groups"}, {"frequency_cm-1": 270, "symmetry": "E1 (⊥ c)", "relative_intensity": 0, "raman_active": true, "kinetic_energy": "O 92%", "motion": "turns SiO₄ groups"}, {"frequency_cm-1": 276, "symmetry": "A (∥ c)", "relative_intensity": 1, "raman_active": true, "kinetic_energy": "O 97%", "motion": "turns SiO₄ groups"}, {"frequency_cm-1": 277, "symmetry": "B", "relative_intensity": null, "raman_active": false, "kinetic_energy": "O 88%"}, {"frequency_cm-1": 283, "symmetry": "B", "relative_intensity": null, "raman_active": false, "kinetic_energy": "O 72%, Si 21%"}, {"frequency_cm-1": 365, "symmetry": "B", "relative_intensity": null, "raman_active": false, "kinetic_energy": "O 98%", "motion": "bends SiO₄ groups"}, {"frequency_cm-1": 366, "symmetry": "E2", "relative_intensity": null, "raman_active": true, "kinetic_energy": "O 98%", "motion": "bends SiO₄ groups"}, {"frequency_cm-1": 368, "symmetry": "E1 (⊥ c)", "relative_intensity": 4, "raman_active": true, "kinetic_energy": "O 98%", "motion": "bends SiO₄ groups"}, {"frequency_cm-1": 382, "symmetry": "E2", "relative_intensity": null, "raman_active": true, "kinetic_energy": "O 95%", "motion": "stretches La–O"}, {"frequency_cm-1": 390, "symmetry": "E1 (⊥ c)", "relative_intensity": 18, "raman_active": true, "kinetic_energy": "O 96%", "motion": "bends SiO₄ groups"}, {"frequency_cm-1": 393, "symmetry": "A (∥ c)", "relative_intensity": 0, "raman_active": true, "kinetic_energy": "O 97%", "motion": "bends SiO₄ groups"}, {"frequency_cm-1": 407, "symmetry": "E2", "relative_intensity": null, "raman_active": true, "kinetic_energy": "O 93%", "motion": "bends SiO₄ groups"}, {"frequency_cm-1": 441, "symmetry": "A (∥ c)", "relative_intensity": 0, "raman_active": true, "kinetic_energy": "O 98%", "motion": "bends SiO₄ groups"}, {"frequency_cm-1": 445, "symmetry": "B", "relative_intensity": null, "raman_active": false, "kinetic_energy": "O 93%", "motion": "bends SiO₄ groups"}, {"frequency_cm-1": 446, "symmetry": "E1 (⊥ c)", "relative_intensity": 10, "raman_active": true, "kinetic_energy": "O 85%", "motion": "bends SiO₄ groups"}, {"frequency_cm-1": 480, "symmetry": "E2", "relative_intensity": null, "raman_active": true, "kinetic_energy": "O 75%, Si 24%", "motion": "bends SiO₄ groups"}, {"frequency_cm-1": 481, "symmetry": "A (∥ c)", "relative_intensity": 16, "raman_active": true, "kinetic_energy": "O 72%, Si 28%", "motion": "bends SiO₄ groups"}, {"frequency_cm-1": 500, "symmetry": "E1 (⊥ c)", "relative_intensity": 3, "raman_active": true, "kinetic_energy": "O 77%, Si 22%", "motion": "bends SiO₄ groups"}, {"frequency_cm-1": 504, "symmetry": "E2", "relative_intensity": null, "raman_active": true, "kinetic_energy": "O 71%, Si 28%", "motion": "bends SiO₄ groups"}, {"frequency_cm-1": 511, "symmetry": "E1 (⊥ c)", "relative_intensity": 0, "raman_active": true, "kinetic_energy": "O 77%, Si 22%", "motion": "bends SiO₄ groups"}, {"frequency_cm-1": 514, "symmetry": "B", "relative_intensity": null, "raman_active": false, "kinetic_energy": "O 77%, Si 21%", "motion": "bends SiO₄ groups"}, {"frequency_cm-1": 516, "symmetry": "A (∥ c)", "relative_intensity": 0, "raman_active": true, "kinetic_energy": "O 76%, Si 22%", "motion": "bends SiO₄ groups"}, {"frequency_cm-1": 526, "symmetry": "E1 (⊥ c)", "relative_intensity": 22, "raman_active": true, "kinetic_energy": "O 78%, Si 21%", "motion": "bends SiO₄ groups"}, {"frequency_cm-1": 533, "symmetry": "B", "relative_intensity": null, "raman_active": false, "kinetic_energy": "O 78%, Si 21%", "motion": "bends SiO₄ groups"}, {"frequency_cm-1": 536, "symmetry": "A (∥ c)", "relative_intensity": 0, "raman_active": true, "kinetic_energy": "O 73%, Si 25%", "motion": "bends SiO₄ groups"}, {"frequency_cm-1": 545, "symmetry": "B", "relative_intensity": null, "raman_active": false, "kinetic_energy": "O 85%", "motion": "bends SiO₄ groups"}, {"frequency_cm-1": 559, "symmetry": "E2", "relative_intensity": null, "raman_active": true, "kinetic_energy": "O 82%, Si 17%", "motion": "bends SiO₄ groups"}, {"frequency_cm-1": 848, "symmetry": "A (∥ c)", "relative_intensity": 0, "raman_active": true, "kinetic_energy": "O 99%", "motion": "stretches Si–O symmetrically"}, {"frequency_cm-1": 849, "symmetry": "B", "relative_intensity": null, "raman_active": false, "kinetic_energy": "O 99%", "motion": "stretches Si–O symmetrically"}, {"frequency_cm-1": 849, "symmetry": "E1 (⊥ c)", "relative_intensity": 1, "raman_active": true, "kinetic_energy": "O 100%", "motion": "stretches Si–O symmetrically"}, {"frequency_cm-1": 855, "symmetry": "E2", "relative_intensity": null, "raman_active": true, "kinetic_energy": "O 99%", "motion": "stretches Si–O symmetrically"}, {"frequency_cm-1": 863, "symmetry": "A (∥ c)", "relative_intensity": 56, "raman_active": true, "kinetic_energy": "O 59%, Si 41%", "motion": "stretches Si–O antisymmetrically"}, {"frequency_cm-1": 870, "symmetry": "E1 (⊥ c)", "relative_intensity": 1, "raman_active": true, "kinetic_energy": "O 57%, Si 43%", "motion": "stretches Si–O antisymmetrically"}, {"frequency_cm-1": 874, "symmetry": "E2", "relative_intensity": null, "raman_active": true, "kinetic_energy": "O 58%, Si 42%", "motion": "stretches Si–O antisymmetrically"}, {"frequency_cm-1": 886, "symmetry": "B", "relative_intensity": null, "raman_active": false, "kinetic_energy": "O 56%, Si 44%", "motion": "stretches Si–O antisymmetrically"}, {"frequency_cm-1": 907, "symmetry": "E2", "relative_intensity": null, "raman_active": true, "kinetic_energy": "O 55%, Si 44%", "motion": "stretches Si–O antisymmetrically"}, {"frequency_cm-1": 913, "symmetry": "B", "relative_intensity": null, "raman_active": false, "kinetic_energy": "O 58%, Si 42%", "motion": "stretches Si–O antisymmetrically"}, {"frequency_cm-1": 917, "symmetry": "E1 (⊥ c)", "relative_intensity": 100, "raman_active": true, "kinetic_energy": "O 56%, Si 44%", "motion": "stretches Si–O antisymmetrically"}, {"frequency_cm-1": 919, "symmetry": "A (∥ c)", "relative_intensity": 2, "raman_active": true, "kinetic_energy": "O 55%, Si 45%", "motion": "stretches Si–O antisymmetrically"}, {"frequency_cm-1": 934, "symmetry": "E2", "relative_intensity": null, "raman_active": true, "kinetic_energy": "O 55%, Si 45%", "motion": "stretches Si–O antisymmetrically"}, {"frequency_cm-1": 952, "symmetry": "E1 (⊥ c)", "relative_intensity": 4, "raman_active": true, "kinetic_energy": "O 55%, Si 45%", "motion": "stretches Si–O antisymmetrically"}, {"frequency_cm-1": 954, "symmetry": "A (∥ c)", "relative_intensity": 0, "raman_active": true, "kinetic_energy": "O 57%, Si 43%", "motion": "stretches Si–O antisymmetrically"}, {"frequency_cm-1": 1003, "symmetry": "B", "relative_intensity": null, "raman_active": false, "kinetic_energy": "O 55%, Si 45%", "motion": "stretches Si–O antisymmetrically"}]}, "ground_state": {"method": "r²SCAN", "program": "dft", "energy_above_hull_meV_per_atom": 0, "magnetic_order": "none"}, "notes_on_the_results": {"notes": ["The Born charges, as means over directions and each element's atoms, are 2.52 for Sr, 4.10 for La, 3.10 for Si and −2.17 for O. A line's dipole needn't follow from the mean Born charges, since their principal values run from −3.31 to −1.20 for O."]}, "run_times": {"this_property": ["r²SCAN DFPT Γ-point phonons, permittivity and Born charges with their ground state (42 atoms, 36 k-points, further k-points of its own for the field's response): 4.0 min on 16 vCPUs (Intel Xeon 6975P-C)."]}}